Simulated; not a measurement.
{"formula": "Na2GeAs2", "space_group": "Ibam", "property": "refractive index and optical absorption", "method": {"name": "r²SCAN+rVV10 by independent particles, moved to HSE06's gap, without excitons, local fields, phonons or spin–orbit coupling", "program": "dft", "known_error": "In our tests on 54 crystals with direct gaps over 1.2 eV, it missed the refractive index measured below the gap by 3% on average, while Abbe numbers were about a quarter too high, and absorption near the edge was often only half the measured."}, "notes": ["The onsets share the error of HSE06's gap. In our tests on 150 semiconductors to which it gave 1 to 4 eV, HSE06 missed the measured gap by 0.3 eV on average, and was up to about 1 eV too narrow in ionic ones.", "Coordinates of k are in the reciprocal axes of the conventional cell."], "caution": "The crystal's structure or ground state is in some doubt; see the notes after the results.", "values": {"refractive_index_at_long_wavelengths": 2.85, "electronic_permittivity": 8.11, "refractive_index_at_589_nm": 3.47, "refractive_index_at_589_nm_by_polarisation": {"along a": 3.14, "along b": 3.61, "along c": 3.66}, "birefringence_at_long_wavelengths": 0.405, "birefringence_at_589_nm": 0.52, "abbe_number": null, "onset_of_direct_absorption_at_1_per_μm_eV": 1.71, "onset_above_band_gap_eV": 0.68, "onset_of_direct_absorption_at_10_per_μm_eV": 2.04, "direct_absorption_at_589_nm_per_μm": 15, "efficiency_of_an_ideal_solar_cell_0.5_μm_thick_by_direct_absorption_percent": 16.0}, "structure": {"cell": {"a": 6.598, "b": 11.599, "c": 6.458}, "sites": [["Na", "8j", 0.1495, 0.3636, 0], ["Ge", "4a", 0, 0, 0.25], ["As", "8j", 0.1959, 0.1129, 0]], "relaxed_in": "r²SCAN+rVV10", "starting_structure": "a calculated one, made by putting other elements into a structure from the Materials Project or the Crystallography Open Database and relaxing it with the learned potential PET-OMat"}, "ground_state": {"method": "r²SCAN+rVV10", "program": "dft", "energy_above_hull_meV_per_atom": 32, "magnetic_order": "none"}, "notes_on_the_results": {"notes": ["Every transition is moved up by 0.49 eV, which makes the least direct gap 1.31 eV, as in HSE06. The band gap in HSE06 is 1.03 eV, and without phonons nothing is absorbed between the two.", "The transition across r²SCAN+rVV10's least direct gap, at the zone-boundary point k = (0, 1, 0), is forbidden or nearly so: its Kane energy 2|p|²/m is under 0.01 eV. The first transition at that point whose mean Kane energy is 1 eV or more lies 2.14 eV higher.", "Direct absorption that is under 1 per μm, but can still matter in a thick piece, begins at the least direct gap of 1.31 eV.", "Some polarisation reaches 1 per μm at 1.63 eV, and at 1.78 eV all of them do, a spread of 0.15 eV. By axis, it is first reached at 1.74 eV along a, 1.63 eV along b and 1.78 eV along c.", "Up to 8 eV, the mean ε₂, smoothed by 0.1 eV, has peaks of 5.2 at 2.4 eV, 12 at 4.0 eV and 10 at 5.1 eV.", "Light of 589 nm lies above the direct gap, so the index there is the real part of a complex one, which we haven't tested and which can change fast with the wavelength. The mean index doesn't rise from 656 nm to 486, where it is 3.47 and 3.02, so it has no Abbe number.", "Sunlight (AM1.5G) offers 46.8 mA/cm² above the band gap of 1.03 eV, of which a film 500 nm thick on a mirror, with no reflection at its front, absorbs 24.2 by direct transitions. With only the radiative loss of a perfect absorber with that gap, a film's efficiency would be 16.0%.", "The remaining notes are on the crystal's structure and ground state.", "At its size, the gap in r²SCAN+rVV10 is typically 20 to 40% too narrow, by our tests, and can be under half the real one."]}, "run_times": {"this_property": ["HSE06 single point with band energies (10 atoms, 75 k-points, bands at 6 k-points): 34 s on 16 vCPUs (Intel Xeon).", "r²SCAN+rVV10 single point with independent-particle optics (10 atoms, 128 k-points, 108 bands, k·p interpolation between the k-points): 65 s on 4 vCPUs (Intel Xeon).", "r²SCAN+rVV10 single point with independent-particle optics (10 atoms, 128 k-points, 1 k-point for the optics, 16 empty bands): 33 s on 4 vCPUs (Intel Xeon).", "Together these used 16 vCPU-minutes."]}}